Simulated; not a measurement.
{"formula": "LiLa2HO3", "space_group": "Immm", "property": "elastic stiffness", "method": {"name": "r²SCAN, from the stresses under strains of about 1% with the atoms relaxed, at 0 K", "program": "dft", "known_error": "In our tests of r²SCAN on semiconductors and insulators without moments, the bulk modulus was typically 6% from the measured one (167 crystals), and the shear modulus 4%, mostly too high (57)."}, "notes": ["The constants are the independent ones, in Voigt's notation, with x along a and y in the plane of a and b.", "The first three moduli are a polycrystal's, as Hill's means of Reuss's and Voigt's bounds, and they give the sound speeds and the Debye temperature. The hydrostatic bulk modulus is a single crystal's, in the limit of zero pressure. The minimum conductivity is Cahill's estimate of what vibrations alone would carry in the same solid fully disordered, at high temperature, and isn't the crystal's.", "An elastically stable crystal can still have unstable vibrations.", "The remaining notes are on the crystal's structure and ground state.", "The gap in r²SCAN is typically 20 to 30% too narrow, by our tests."], "values": {"bulk_modulus_GPa": 133, "shear_modulus_GPa": 79.6, "young_modulus_GPa": 199, "poisson_ratio": 0.25, "elastically_stable": true, "elastic_constants_GPa": {"C11": 262, "C12": 49.0, "C13": 90.0, "C22": 237, "C23": 84.5, "C33": 256, "C44": 94.8, "C55": 68.2, "C66": 64.4}, "density_g_per_cm3": 6.38, "hydrostatic_bulk_modulus_GPa": 132, "bulk_modulus_bounds_GPa": [132, 133], "shear_modulus_bounds_GPa": [78.3, 80.9], "universal_anisotropy_index": 0.17, "bulk_over_shear_modulus": 1.67, "young_moduli_along_x_y_z_GPa": [228, 207, 205], "linear_compressibilities_along_x_y_z_per_TPa": [2.57, 2.97, 2.03], "longitudinal_sound_speed_km_per_s": 6.12, "transverse_sound_speed_km_per_s": 3.53, "mean_sound_speed_km_per_s": 3.92, "debye_temperature_K": 504, "minimum_lattice_thermal_conductivity_W_per_m_K": 1.4}, "measured": ["Measured: density 6.4 g/cm³ (orthorhombic, approximate value)."], "structure": {"cell": {"a": 3.569, "b": 3.77, "c": 12.906}, "sites": [["Li", "2a", 0, 0, 0], ["La", "4i", 0, 0, 0.3636], ["O", "2d", 0.5, 0, 0.5], ["O", "4i", 0, 0, 0.1768], ["H", "2b", 0, 0.5, 0.5]], "relaxed_in": "r²SCAN", "starting_structure": "a calculated one from the Materials Project"}, "ground_state": {"method": "r²SCAN", "program": "dft", "energy_above_hull_meV_per_atom": 0, "magnetic_order": "none"}, "run_times": {"this_property": ["r²SCAN relaxation in a fixed cell for the elastic constants, 6 runs (7 atoms, 240 k-points, 4 steps): 16 to 19 s each on 4 vCPUs (AMD EPYC), summing to 1.7 min."]}}